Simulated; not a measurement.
{"step": "CH3CH2C(O)CHCHCHCH* → CH3CH2C(O)CHCHCHC* + H*", "face": "Ru(0001)", "about": "Part of a network of reactions for the thermal atomic layer deposition of Ru on itself. The slab was cut from the crystal at rev-vdW-DF2's lattice (a = 2.711, c = 4.276 Å), and is 6.4 Å thick, with its lowest 50% of atoms held. In rev-vdW-DF2's tests of this slab with Cl, CO and an adatom, a finer k-mesh than the energies' moved an energy of adsorption by up to 0.01 eV (0.5%), a wider cell (where the site was the same) by 0.01 eV (0.6%), and more held layers by 0.07 eV (3.3%), where the percentages are of those energies' mean size.", "method": "Plane-wave PAW DFT in our DFT code. rev-vdW-DF2 made the structures and vibrations, from starts that learned potentials proposed, and r²SCAN+rVV10, optB88-vdW and RPBE are single points on those structures. optB88-vdW is close kin to rev-vdW-DF2, so their agreement shows little, and RPBE has no dispersion, so it binds large fragments too weakly. A star marks what is adsorbed. Each fragment is alone in its cell on a clean face, where a film that grows is crowded and rough. Energies are electronic, with no zero-point energy unless they say so. The slab is Ru64, with its lowest 32 atoms held, in a cell of 1.02 nm² by 25 Å, with a dipole correction. Its k-mesh is 2×2 shifted for structures and 3×3 shifted for energies, which are extrapolated from a Gaussian smearing of 0.2 eV. Each energy had a search for lower electronic states. rev-vdW-DF2's also tested for a magnet, and the other methods have spin only where it found one. Wavenumbers are with the slab held still, so by the reduced mass the stretch of a bond to one of its atoms is too low, by up to about half where that atom is much the lighter. Reactants and products are each at their lowest found, and apart, from runs that aren't among those timed here. Atoms count as bonded within 1.22 times the sum of their covalent radii plus 0.1 Å, and hollows of different stacking aren't told apart.", "search": "The learned potential PET-MAD began 18 scans and 40 guesses with the bonds half made, and refined the lowest, which it also tried at 24 other places. Another learned potential climbed from 32 copies of the lowest tops. DFT tried 4 of the lowest paths, and a lower one may exist. Moves between sites and conformers are taken to be faster than the step. One calculator jumped between all these structures, which is the likely cause of any warning on its trajectory's energy.", "known_errors": ["Against 15 barriers of small molecules on Ru, Rh, Ir and NiAl, derived from measurements (three are those of functionals that match molecular beams, one of them RPBE), the mean absolute error was 0.41 eV (46% of the mean size) in rev-vdW-DF2, 0.50 (55%) in r²SCAN+rVV10, 0.35 (39%) in optB88-vdW and 0.16 (18%) in RPBE. On average rev-vdW-DF2 put the 7 from the gas 0.56 eV (77%) too low, the 5 splittings on the surface 0.29 eV (31%) too low and the 3 recombinations 0.28 eV (22%) too high. In rev-vdW-DF2, 29 differences between them of over 0.2 eV (0.87 on average) were 58% off, and 86% had the right sign. So rev-vdW-DF2 missed our pass mark (0.2 eV and 25%, with differences under 50% off and 85% right in sign). RPBE met it. Trends between faces are barely tested. No measured case had a halogen, a precursor or a large ligand, or was on Mo or a silicide.", "A random 162 steps were searched again on PET-MAD alone, about three times as hard and from another seed. In rev-vdW-DF2 its top was over 0.1 eV lower (about 14% of a typical barrier) in 24, and that much higher in 11. Only 10 of the lower ones were converged saddles that lead to the products, and those were at most 0.5 eV lower.", "As a test of the program alone, VASP made r²SCAN+rVV10 single points on the same structures for 1099 steps of smaller fragments without spin. Its barriers differed from our DFT code's by a mean 0.004 eV (0.6% of their mean size), and by at most 0.03."], "outcome": "The top is a saddle that was converged on DFT's forces, with a negative curvature along its mode. DFT relaxations from its two sides gave the structures before and after it. Those could stop at 0.05 eV/Å, so either may be a shelf and no true minimum.", "top_above_the_reactants_eV": {"rev-vdW-DF2": 0.35, "r²SCAN+rVV10": 0.36, "optB88-vdW": 0.36, "RPBE": 0.4, "range": "0.05 eV, 14% of their mean size (0.01 eV without RPBE)"}, "reaction_energy_eV": {"rev-vdW-DF2": -0.33, "r²SCAN+rVV10": -0.38, "optB88-vdW": -0.27, "RPBE": -0.32, "range": "0.11 eV, 34% of their mean size (0.11 eV without RPBE)", "signs": "agree"}, "rates": {"about": "By transition-state theory, at kT/h over the highest in free energy of the top and the two sides, with no tunnelling, diffusion or count of equivalent paths. Where two fragments meet, a constant is per site, and is to be multiplied by both coverages. The adsorbate's atoms vibrate harmonically on a rigid slab, with imaginary modes and those under 50 cm⁻¹ raised to that, which understates the entropy of what is loosely bound.", "°C": [200, 300, 400], "forward": {"rev-vdW-DF2_zero_point_change_to_the_top_eV": -0.08, "rev-vdW-DF2_prefactor_over_the_top_at_300_°C_per_s": "6.0e+12", "log10_rate_constant_per_s": {"rev-vdW-DF2": [9.9, 10.4, 10.8], "r²SCAN+rVV10": [9.8, 10.4, 10.8], "optB88-vdW": [9.8, 10.3, 10.7], "RPBE": [9.3, 10.0, 10.4], "range": [0.6, 0.4, 0.4], "range_without_RPBE": [0.1, 0.1, 0.1]}}, "backward": {"rev-vdW-DF2_zero_point_change_to_the_top_eV": 0.01, "rev-vdW-DF2_prefactor_over_the_top_at_300_°C_per_s": "8.6e+12", "log10_rate_constant_per_s": {"rev-vdW-DF2": [5.5, 6.8, 7.8], "r²SCAN+rVV10": [5.0, 6.4, 7.4], "optB88-vdW": [6.0, 7.3, 8.2], "RPBE": [5.1, 6.5, 7.5], "range": [1.0, 0.9, 0.8], "range_without_RPBE": [1.0, 0.9, 0.8]}}}, "in_rev-vdW-DF2": {"apart": {"CH3CH2C(O)CHCHCHCH*": "C to 3 Ru; C to 1 Ru (×2); C to 2 Ru; H to 1 Ru (×2); O to 1 Ru", "CH3CH2C(O)CHCHCHC*": "C to 3 Ru; C to 1 Ru (×3); C to 2 Ru; O to 1 Ru", "H*": "H to 3 Ru"}, "along_the_path": {"before": {"eV_against_the_top_on_the_structures_mesh": -0.21, "parting_C1–H2_Å": 1.16, "bonded": "C to 3 Ru; H to 1 Ru (×2); C to 1 Ru (×2); C to 2 Ru; O to 1 Ru"}, "top": {"eV_against_the_top_on_the_structures_mesh": 0.0, "parting_C1–H2_Å": 1.55, "bonded": "C to 3 Ru; H to 1 Ru; C to 1 Ru (×4); O to 1 Ru"}, "after": {"eV_against_the_top_on_the_structures_mesh": -0.57, "parting_C1–H2_Å": 3.08, "bonded": "C to 3 Ru; H to 3 Ru; C to 1 Ru (×4); O to 1 Ru"}}, "at_the_top": {"bonds_to_the_slab_Å": {"C1–Ru(s)": [2.02, 2.03, 2.14], "H2–Ru(s)": [1.68], "C3–Ru(s)": [2.17], "C5–Ru(s)": [2.36], "C7–Ru(s)": [2.21], "C9–Ru(s)": [2.47], "O10–Ru(s)": [2.1]}, "own_bonds_Å": {"C1–C3": 1.44, "C3–C5": 1.43, "C5–C7": 1.46, "C7–C9": 1.42, "C9–O10": 1.32, "C9–C11": 1.52, "C11–C14": 1.52}, "bader_charge_e": -1.0, "bader_charges_e": {"C1": -0.44, "C3": -0.08, "C5": -0.09, "C7": -0.12, "C9": 0.61, "O10": -1.07, "C11": 0.01, "C14": 0.02}, "work_function_eV": {"clean": 5.3, "with_it": 4.29}, "d_band_centre_of_the_bonded_atoms_when_clean_eV": -1.46, "largest_move_of_a_slab_atom_Å": 0.13, "wavenumbers_cm-1": "778i 60 85 110 144 175 236 255 280 307 327 393 421 463 492 500 530 554 566 665 716 792 815 859 874 957 1015 1029 1057 1113 1144 1172 1182 1254 1304 1321 1331 1360 1413 1431 1436 1448 1806 2460 2906 2931 2982 3012 3013 3042 3071", "structure_Å": "C1 0.00 0.00 1.35; H2 -0.08 1.50 1.75; C3 1.04 -0.53 2.20; H4 1.70 0.15 2.75; C5 1.28 -1.94 2.20; H6 2.24 -2.28 2.61; C7 0.17 -2.88 2.20; H8 -0.78 -2.49 2.56; C9 0.33 -4.30 2.22; O10 1.50 -4.89 2.03; C11 -0.77 -5.18 2.77; H12 -1.14 -5.94 2.00; H13 -0.27 -5.86 3.48; C14 -1.97 -4.51 3.42; H15 -2.69 -5.27 3.76; H16 -2.51 -3.85 2.72; H17 -1.67 -3.91 4.29; Ru(s) 1.50 -0.87 0.11; Ru(s) 0.08 1.57 0.08; Ru(s) -1.34 -0.85 0.08; Ru(s) 0.04 -3.20 0.02; Ru(s) 1.47 -5.51 0.03"}}, "run_times": ["a search for a fragment's poses with the learned potential PET-MAD (81 atoms): 257 s on 16 vCPUs (AMD EPYC).", "a search for a step's saddles with the learned potential PET-MAD (81 atoms): 373 s on 16 vCPUs (AMD EPYC).", "rev-vdW-DF2 search for a saddle and its ends in our DFT code, with the learned potential PET-MAD choosing the steps, 2 runs (81 atoms): 445 to 607 s each on 16 vCPUs (AMD EPYC).", "rev-vdW-DF2 relaxation of a slab in our DFT code (64 atoms): 29 s on 16 vCPUs (AMD EPYC).", "rev-vdW-DF2 single point on a slab in our DFT code, with a search for lower electronic states, 3 runs (64 to 81 atoms): 18 to 319 s each on 16 vCPUs (AMD EPYC).", "r²SCAN+rVV10 single point on a slab in our DFT code, with a search for lower electronic states, 2 runs (64 to 81 atoms): 115 to 136 s each on 16 vCPUs (AMD EPYC).", "optB88-vdW single point on a slab in our DFT code, with a search for lower electronic states, 2 runs (64 to 81 atoms): 35 to 47 s each on 16 vCPUs (AMD EPYC).", "RPBE single point on a slab in our DFT code, with a search for lower electronic states, 2 runs (64 to 81 atoms): 31 to 50 s each on 16 vCPUs (AMD EPYC).", "searches for saddles and their ends with a learned potential, and not DFT (81 atoms): 13 s on one shared H100.", "rev-vdW-DF2 force constants of an adsorbate by finite differences in our DFT code, 3 runs (81 atoms): 523 to 606 s each on 16 vCPUs (AMD EPYC)."]}